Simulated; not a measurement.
{"formula": "ScMgPtIn", "space_group": "F-43m", "property": "band gap", "method": {"name": "HSE06, without phonons or spin–orbit coupling", "program": "dft", "known_error": "In our tests HSE06 closed several narrow gaps, of up to 0.3 eV, and an optical one of 0.75 eV. A zero can also be false where the real crystal has a lower symmetry."}, "values": {"band_gap_eV": 0.0, "band_gap_with_spin_orbit_eV": null}, "structure": {"cell": {"a": 6.695}, "sites": [["Sc", "4a", 0, 0, 0], ["Mg", "4b", 0.5, 0.5, 0.5], ["Pt", "4c", 0.25, 0.25, 0.25], ["In", "4d", 0.75, 0.75, 0.75]], "relaxed_in": "r²SCAN", "starting_structure": "a calculated one from the Alexandria database"}, "ground_state": {"method": "r²SCAN", "program": "dft", "energy_above_hull_meV_per_atom": 115, "band_gap_eV": 0.0, "band_gap_with_spin_orbit_eV": 0.0, "magnetic_order": "none"}, "notes_on_the_results": {"notes": ["HSE06 with spin–orbit coupling wasn't run, since so plain a metal would have no gap with it either."]}, "run_times": {"this_property": ["HSE06 single point with band energies (4 atoms, 6×6×6 k-mesh, bands at 3 k-points): 18 s on 16 vCPUs (Intel Xeon)."]}}